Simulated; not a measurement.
{"formula": "La6CuSb2", "space_group": "P-62m", "property": "a calculation that gave no result", "of": {"calculation": "a Mössbauer calculation", "settings": {"element": "Sb"}}, "method": {"name": "a Mössbauer calculation, for the crystal as relaxed in r²SCAN+rVV10", "program": "dft"}, "notes": ["The remaining notes are on the crystal's structure and ground state.", "r²SCAN+rVV10 can give a metal moments that are too large, or that the real one lacks, and can choose the wrong order."], "caution": "The crystal's structure or ground state is in some doubt; see the notes after the results.", "structure": {"cell": {"a": 8.646, "c": 4.381}, "sites": [["La", "3f", 0.422, 0, 0], ["La", "3g", 0.7658, 0, 0.5], ["Cu", "1a", 0, 0, 0], ["Sb", "2d", "1/3", "2/3", 0.5]], "relaxed_in": "r²SCAN+rVV10", "starting_structure": "a calculated one from the Alexandria database"}, "ground_state": {"method": "r²SCAN+rVV10", "program": "dft", "energy_above_hull_meV_per_atom": 37, "magnetic_order": "ferromagnetic", "kind_of_order_is_decided_in_this_method": false}, "notes_on_the_results": {"notes": ["The electrons settled in another state when they were calculated again.", "The remaining notes are on the crystal's structure and ground state.", "The magnetic order is undecided, since the lowest states are too close to rank with confidence.", "In its magnetic order, a distortion strains the crystal by up to 0.7% and shifts atoms by up to 0.04 Å, which is averaged out in the structure that is given."]}, "run_times": {"this_calculation": ["r²SCAN+rVV10 single point with electric field gradients, 3 runs (9 atoms, spin-polarised): from 12 min (660 k-points) to 14 min (1,440 k-points) on 16 vCPUs (AMD EPYC), summing to 38 min."]}}